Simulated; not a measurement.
{"series": "Ions by the loss of NH2 from MO2(NH2), in the gas", "what_changes": "the central atom, M", "about": "These values are gathered from the members' own records, and the series may have further members that aren't given here. A pair of members is compared in the methods that have both. The methods disagree on it if two put it in opposite orders, each by more than any stated margin, and it's otherwise too close to tell if one is within that margin. Signs are counted likewise. A percentage is null where the mean size is within the margin. Agreement between methods doesn't show that they're right.", "quantities": [{"quantity": "the threshold at 0 K of dissociative attachment, with the electron on what is lost, in eV", "methods_and_checks": ["A threshold is the least energy that an electron has to bring for the parts at rest, with no barrier or resonance calculated, and a negative one means that the step gives out energy. Single points in PySCF, in a triple-zeta basis with diffuse functions (quadruple zeta for CCSD(T)), on ωB97X-D3(BJ) structures, with a shared spin–orbit shift and, unless the value is vertical, zero-point energy. A member may never have been made. Each ion has the lowest form that any start reached. Other isomers weren't searched for, and may lie lower. Thresholds of attachment aren't checked against measurements."], "members": [{"member": "e⁻ + MoO2(NH2) → MoO2 + NH2⁻", "ωB97M-V": 3.52, "PBE0-D3(BJ)": 3.59, "r²SCAN-D4": 3.59, "B2GP-PLYP-D3(BJ)": 3.58, "CCSD(T)": 3.54}, {"member": "e⁻ + WO2(NH2) → WO2 + NH2⁻", "note": "In ωB97M-V, WO2 is a mixture of spins (⟨S²⟩ is 0.44, against 0.00 for a pure singlet), and no energy is corrected for that.", "ωB97M-V": 4.0, "PBE0-D3(BJ)": 4.11, "r²SCAN-D4": 4.08, "B2GP-PLYP-D3(BJ)": 4.01, "CCSD(T)": 3.82}, {"member": "e⁻ + ReO2(NH2) → ReO2 + NH2⁻", "ωB97M-V": 4.05, "PBE0-D3(BJ)": 4.02, "r²SCAN-D4": 4.05, "B2GP-PLYP-D3(BJ)": 4.17, "CCSD(T)": 3.95}], "agreement": {"margin": 0.05, "all methods": {"on_each_member's_sign": {"agree": 3, "disagree": 0}, "on_each_pair's_order": {"agree": 2, "disagree": 1}}, "PBE0-D3(BJ) against ωB97M-V": {"on_each_member's_sign": {"agree": 3, "disagree": 0}, "on_each_pair's_order": {"agree": 2, "disagree": 0, "too_close_to_tell": 1}, "mean_difference": 0.05, "mean_absolute_difference_as_percent_of_the_mean_size": 1.8, "mean_absolute_difference_in_changes_between_members_as_percent_of_their_mean_size": 26.4}, "r²SCAN-D4 against ωB97M-V": {"on_each_member's_sign": {"agree": 3, "disagree": 0}, "on_each_pair's_order": {"agree": 2, "disagree": 0, "too_close_to_tell": 1}, "mean_difference": 0.05, "mean_absolute_difference_as_percent_of_the_mean_size": 1.3, "mean_absolute_difference_in_changes_between_members_as_percent_of_their_mean_size": 15.1}, "B2GP-PLYP-D3(BJ) against ωB97M-V": {"on_each_member's_sign": {"agree": 3, "disagree": 0}, "on_each_pair's_order": {"agree": 2, "disagree": 0, "too_close_to_tell": 1}, "mean_difference": 0.0633, "mean_absolute_difference_as_percent_of_the_mean_size": 1.6, "mean_absolute_difference_in_changes_between_members_as_percent_of_their_mean_size": 20.8}, "CCSD(T) against ωB97M-V": {"on_each_member's_sign": {"agree": 3, "disagree": 0}, "on_each_pair's_order": {"agree": 2, "disagree": 0, "too_close_to_tell": 1}, "mean_difference": -0.0867, "mean_absolute_difference_as_percent_of_the_mean_size": 2.6, "mean_absolute_difference_in_changes_between_members_as_percent_of_their_mean_size": 37.7}}}, {"quantity": "the threshold at 0 K of dissociative ionisation, in eV", "methods_and_checks": ["A threshold is the least energy that an electron has to bring for the parts at rest, with no barrier or resonance calculated, and a negative one means that the step gives out energy. Single points in PySCF, in a triple-zeta basis with diffuse functions (quadruple zeta for CCSD(T)), on ωB97X-D3(BJ) structures, with a shared spin–orbit shift and, unless the value is vertical, zero-point energy. A member may never have been made. Each ion has the lowest form that any start reached. Other isomers weren't searched for, and may lie lower. The check that follows covers only the members that are marked as within it. On 16 measured thresholds of dissociative ionisation (of halomethanes, three hydrides and three carbonyls), ωB97M-V is off by a mean of 0.25 eV (2.1%), which passes the limit of 3% that was set beforehand, as do its trends."], "members": [{"member": "e⁻ + MoO2(NH2) → MoO2⁺ + NH2 + 2 e⁻", "note": "In the reference determinant of B2GP-PLYP-D3(BJ), MoO2⁺ is a mixture of spins (⟨S²⟩ is 0.91, against 0.75 for a pure doublet), which makes B2GP-PLYP-D3(BJ) less sure.", "ωB97M-V": 12.82, "PBE0-D3(BJ)": 12.81, "r²SCAN-D4": 12.77, "B2GP-PLYP-D3(BJ)": 12.83, "CCSD(T)": 12.72}, {"member": "e⁻ + WO2(NH2) → WO2⁺ + NH2 + 2 e⁻", "ωB97M-V": 13.5, "PBE0-D3(BJ)": 13.37, "r²SCAN-D4": 13.31, "B2GP-PLYP-D3(BJ)": 13.24, "CCSD(T)": 13.23}, {"member": "e⁻ + ReO2(NH2) → ReO2⁺ + NH2 + 2 e⁻", "note": "The singlet of ReO2⁺ lies too close to its triplet to be sure of its spin.", "ωB97M-V": 14.06, "PBE0-D3(BJ)": 13.86, "r²SCAN-D4": 13.76, "B2GP-PLYP-D3(BJ)": 13.78, "CCSD(T)": 13.86}], "agreement": {"margin": 0.05, "all methods": {"on_each_member's_sign": {"agree": 3, "disagree": 0}, "on_each_pair's_order": {"agree": 3, "disagree": 0}}, "PBE0-D3(BJ) against ωB97M-V": {"on_each_member's_sign": {"agree": 3, "disagree": 0}, "on_each_pair's_order": {"agree": 3, "disagree": 0}, "mean_difference": -0.113, "mean_absolute_difference_as_percent_of_the_mean_size": 0.8, "mean_absolute_difference_in_changes_between_members_as_percent_of_their_mean_size": 15.3}, "r²SCAN-D4 against ωB97M-V": {"on_each_member's_sign": {"agree": 3, "disagree": 0}, "on_each_pair's_order": {"agree": 3, "disagree": 0}, "mean_difference": -0.18, "mean_absolute_difference_as_percent_of_the_mean_size": 1.3, "mean_absolute_difference_in_changes_between_members_as_percent_of_their_mean_size": 20.2}, "B2GP-PLYP-D3(BJ) against ωB97M-V": {"on_each_member's_sign": {"agree": 3, "disagree": 0}, "on_each_pair's_order": {"agree": 3, "disagree": 0}, "mean_difference": -0.177, "mean_absolute_difference_as_percent_of_the_mean_size": 1.4, "mean_absolute_difference_in_changes_between_members_as_percent_of_their_mean_size": 23.4}, "CCSD(T) against ωB97M-V": {"on_each_member's_sign": {"agree": 3, "disagree": 0}, "on_each_pair's_order": {"agree": 3, "disagree": 0}, "mean_difference": -0.19, "mean_absolute_difference_as_percent_of_the_mean_size": 1.4, "mean_absolute_difference_in_changes_between_members_as_percent_of_their_mean_size": 13.7}}}, {"quantity": "the threshold at 0 K of dissociative attachment, with the electron on what remains, in eV", "methods_and_checks": ["A threshold is the least energy that an electron has to bring for the parts at rest, with no barrier or resonance calculated, and a negative one means that the step gives out energy. Single points in PySCF, in a triple-zeta basis with diffuse functions (quadruple zeta for CCSD(T)), on ωB97X-D3(BJ) structures, with a shared spin–orbit shift and, unless the value is vertical, zero-point energy. A member may never have been made. Each ion has the lowest form that any start reached. Other isomers weren't searched for, and may lie lower. Thresholds of attachment aren't checked against measurements."], "members": [{"member": "e⁻ + MoO2(NH2) → MoO2⁻ + NH2", "ωB97M-V": 2.1, "PBE0-D3(BJ)": 2.07, "r²SCAN-D4": 2.15, "B2GP-PLYP-D3(BJ)": 2.36, "CCSD(T)": 2.19}, {"member": "e⁻ + WO2(NH2) → WO2⁻ + NH2", "note": "In the reference determinant of CCSD(T), WO2⁻ is a mixture of spins (⟨S²⟩ is 1.09, against 0.75 for a pure doublet), which makes CCSD(T) and B2GP-PLYP-D3(BJ) less sure.", "ωB97M-V": 2.49, "PBE0-D3(BJ)": 2.56, "r²SCAN-D4": 2.52, "B2GP-PLYP-D3(BJ)": 2.7, "CCSD(T)": 2.48}, {"member": "e⁻ + ReO2(NH2) → ReO2⁻ + NH2", "ωB97M-V": 2.11, "PBE0-D3(BJ)": 2.2, "r²SCAN-D4": 2.3, "B2GP-PLYP-D3(BJ)": 2.38, "CCSD(T)": 2.21}], "agreement": {"margin": 0.05, "all methods": {"on_each_member's_sign": {"agree": 3, "disagree": 0}, "on_each_pair's_order": {"agree": 2, "disagree": 0, "too_close_to_tell": 1}}, "PBE0-D3(BJ) against ωB97M-V": {"on_each_member's_sign": {"agree": 3, "disagree": 0}, "on_each_pair's_order": {"agree": 2, "disagree": 0, "too_close_to_tell": 1}, "mean_difference": 0.0433, "mean_absolute_difference_as_percent_of_the_mean_size": 2.8, "mean_absolute_difference_in_changes_between_members_as_percent_of_their_mean_size": 30.8}, "r²SCAN-D4 against ωB97M-V": {"on_each_member's_sign": {"agree": 3, "disagree": 0}, "on_each_pair's_order": {"agree": 2, "disagree": 0, "too_close_to_tell": 1}, "mean_difference": 0.09, "mean_absolute_difference_as_percent_of_the_mean_size": 4.0, "mean_absolute_difference_in_changes_between_members_as_percent_of_their_mean_size": 41.0}, "B2GP-PLYP-D3(BJ) against ωB97M-V": {"on_each_member's_sign": {"agree": 3, "disagree": 0}, "on_each_pair's_order": {"agree": 2, "disagree": 0, "too_close_to_tell": 1}, "mean_difference": 0.247, "mean_absolute_difference_as_percent_of_the_mean_size": 11.0, "mean_absolute_difference_in_changes_between_members_as_percent_of_their_mean_size": 15.4}, "CCSD(T) against ωB97M-V": {"on_each_member's_sign": {"agree": 3, "disagree": 0}, "on_each_pair's_order": {"agree": 2, "disagree": 0, "too_close_to_tell": 1}, "mean_difference": 0.06, "mean_absolute_difference_as_percent_of_the_mean_size": 3.0, "mean_absolute_difference_in_changes_between_members_as_percent_of_their_mean_size": 28.2}}}]}